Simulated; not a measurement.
{"formula": "Sr4SnSi3", "space_group": "Pmm2", "property": "electric field gradients and quadrupole couplings", "method": {"name": "r²SCAN", "program": "dft", "known_error": "In our tests on 74 crystals, 83 quadrupole couplings of various elements lay typically 10% from the measured ones, and within 25% four times in five, though small ones can be far off."}, "notes": ["The gradients are for atoms at rest. Vzz is the tensor's principal value of largest size. A coupling is the size of eQVzz/h, for the isotope's tabulated quadrupole moment Q (Stone, IAEA, INDC(NDS)-0833, 2021). A site's number counts its element's sites in the structure's order.", "Spin–orbit coupling is left out, which can move the gradients at and beside Sn. In our tests it moved some heavy elements' by next to nothing, and Bi's in Bi₂Se₃ by over half."], "caution": "Some of these results are doubtful; see the notes after them.", "values": {"sites": {"Sr1": {"Vzz_1e21_V_per_m2": 1.89, "asymmetry": 0.77, "Vzz_axis": "along c (towards a neighbouring Sn)", "isotope": "87Sr", "quadrupole_coupling_size_MHz": 13.9, "highest_NQR_line_MHz": 2.21}, "Sr2": {"Vzz_1e21_V_per_m2": -1.25, "asymmetry": 0.1, "Vzz_axis": "along a", "isotope": "87Sr", "quadrupole_coupling_size_MHz": 9.25, "highest_NQR_line_MHz": 1.54}, "Sr3": {"Vzz_1e21_V_per_m2": -1.05, "asymmetry": 0.49, "Vzz_axis": "along a", "isotope": "87Sr", "quadrupole_coupling_size_MHz": 7.72, "highest_NQR_line_MHz": 1.26}, "Sr4": {"Vzz_1e21_V_per_m2": -2.64, "asymmetry": 0.18, "Vzz_axis": "along a", "isotope": "87Sr", "quadrupole_coupling_size_MHz": 19.4, "highest_NQR_line_MHz": 3.23}, "Sn": {"Vzz_1e21_V_per_m2": -18.1, "asymmetry": 0.57}, "Si1": {"Vzz_1e21_V_per_m2": 3.8, "asymmetry": 0.93}, "Si2": {"Vzz_1e21_V_per_m2": -3.86, "asymmetry": 0.58}, "Si3": {"Vzz_1e21_V_per_m2": -3.72, "asymmetry": 0.99}}}, "structure": {"cell": {"a": 4.186, "b": 4.894, "c": 11.532}, "sites": [["Sr", "1a", 0, 0, 0], ["Sr", "1b", 0, 0.5, 0.4841], ["Sr", "1c", 0.5, 0, 0.2649], ["Sr", "1d", 0.5, 0.5, 0.7728], ["Sn", "1a", 0, 0, 0.6982], ["Si", "1b", 0, 0.5, 0.1927], ["Si", "1c", 0.5, 0, 0.5506], ["Si", "1d", 0.5, 0.5, 0.0683]], "relaxed_in": "r²SCAN", "starting_structure": "a calculated one, made by putting other elements into a structure from the Materials Project or the Crystallography Open Database and relaxing it with the learned potential PET-OMat"}, "ground_state": {"method": "r²SCAN", "program": "dft", "energy_above_hull_meV_per_atom": 32, "magnetic_order": "none"}, "notes_on_the_results": {"notes": ["At Sn, Si1, Si2 and Si3, a coarser mesh of k-points may change the gradient by up to a quarter, or by 0.04 × 10²¹ V/m² where it is small.", "Where the asymmetry is near 1, Vzz's sign and axis say little."]}, "run_times": {"this_property": ["r²SCAN single point with electric field gradients, 2 runs (8 atoms): 13 s (792 k-points) and 25 s (1,680 k-points) on 16 vCPUs (AMD EPYC)."]}}